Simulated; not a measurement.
{"formula": "CaLaGa3O7", "space_group": "Cmm2", "property": "band gap", "method": {"name": "HSE06, without phonons or spin–orbit coupling, but for the values that name the coupling", "program": "dft"}, "structure": {"cell": {"a": 11.117, "b": 11.372, "c": 5.267}, "sites": [["Ca", "4d", 0.1589, 0, 0], ["La", "4e", 0, 0.3357, 0.0256], ["Ga", "4c", 0.25, 0.25, 0.5288], ["Ga", "4d", 0.3514, 0, 0.5524], ["Ga", "4e", 0, 0.14, 0.4822], ["O", "2a", 0, 0, 0.3125], ["O", "2b", 0, 0.5, 0.7105], ["O", "4d", 0.3608, 0, 0.2108], ["O", "4e", 0, 0.1399, 0.8239], ["O", "8f", 0.124, 0.2179, 0.3166], ["O", "8f", 0.2139, 0.3756, 0.733]], "relaxed_in": "r²SCAN", "starting_structure": "a calculated one from the Materials Project"}, "values": {"band_gap_eV": 5.02, "gap_type": "direct", "valence_top_at": "Γ", "conduction_bottom_at": "Γ", "least_direct_gap_eV": 5.02, "band_gap_with_spin_orbit_eV": 5.02}, "ground_state": {"method": "r²SCAN", "program": "dft", "energy_above_hull_meV_per_atom": 2, "band_gap_eV": 3.97, "magnetic_order": "none"}, "notes_on_the_results": {"notes": ["Spin–orbit coupling doesn't change the gap in r²SCAN on this structure, and so is taken not to change HSE06's."], "on_the_method": {"known_error": "In our tests on crystals other than halides to which it gave 4 to 6 eV, HSE06 missed 14 measured band gaps by 0.4 eV on average, nearly always too narrow, and 28 edges of absorption by as much, either way."}}, "run_times": {"this_property": ["HSE06 single point (24 atoms, 16 k-points): 16 s on 16 vCPUs (AMD EPYC).", "r²SCAN+SOC single point with band energies (24 atoms, 24 k-points, with a search for the band edges over many further k-points): 92 s on 16 vCPUs (AMD EPYC).", "Together these used 29 vCPU-minutes.", "Of these, the runs added for a study of the band edges with spin–orbit coupling (methods run: r²SCAN+SOC) used 25 vCPU-minutes.", "A calculation may also rest on runs that weren't added for it."]}}